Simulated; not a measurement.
{"material": "amorphous Si₅₅Al₄₅ oxynitride with 37% N", "family": "silicate glasses and oxynitrides", "design": {"base": "Si", "second": "Al", "second_percent": 45, "third": null, "third_percent": 0, "fourth": null, "fourth_percent": 0, "nitrogen": 37}, "nominal_atomic_percent": {"Al": 18.02, "N": 22.19, "O": 37.78, "Si": 22.02}, "method": "One cell of this glass, which learned potentials quenched from the melt and DFT then relaxed. One cell's values scatter about the glass's. Springs kept the hot anions from pairing. So fast a quench leaves more disorder than a real glass has, and the composition may really crystallise or unmix. VASP then calculated the cells in r²SCAN+rVV10 at one k-point, without spin. A cell counts as relaxed if no force is over 0.15 eV/Å. A learned potential proposes how the ions follow a strain or a field, and directions in which it slides are pinned. That can leave one cell's modulus a fifth too high. The moduli are Voigt's averages, an upper bound. Neighbours are counted within 1.32 times the cation's usual distance to its three nearest anions, and their means are over the cations. The mean bond length averages each kind of bond's median. The formation energy is from the elements' crystals and molecules, whose runs had their own cutoff and k-meshes, with no correction. The electrons' responses are plain r²SCAN's. The spectrum is of independent electrons on a finer mesh, with the empty bands raised by HSE06's shift. Tauc's line is fitted where α is 30,000 to 200,000 per cm, and no gap is given where it ends well below the cells' lowest transitions. The index is at 633 nm, from ε∞ in a finite field, with that spectrum's dispersion.", "check_against_measurements": {"summary": "Against measurements on dense films and bulk glasses of oxides and oxynitrides, this method's mean error, and its root-mean-square error in a change, were: density 1% low and 5% (45 cases); Young's modulus 18% low and 21% (29 cases); index 1% high and 3% (34 cases); dielectric constant κ 3% low and 37% (76 cases); Tauc gap 13% low and 23% (31 cases, and 1 with no value). Over amorphous materials of all sorts, they were 1% high and 2% for 50 bond lengths, and 1% high and 13% for 53 coordination numbers. No formation energy or thermal conductivity was compared.", "properties": {"density": {"bar": "met", "least_change_taken_as_resolved": "12%"}, "Young's modulus": {"bar": "missed, with an error in a change of 21% (23% among films), against a bar of 11% and 64% for predicting no change", "least_change_taken_as_resolved": "26%"}, "refractive index": {"bar": "missed, with an error in a change of 4.1% among films, against a bar of 3.5% and 19% for predicting no change", "least_change_taken_as_resolved": "7%"}, "dielectric constant κ": {"bar": "missed, with an error in a change of 37% (45% among films), against a bar of 15% and 90% for predicting no change", "least_change_taken_as_resolved": "45%"}, "Tauc gap": {"bar": "missed, with an error in a change of 23%, against a bar of 9% and 39% for predicting no change", "least_change_taken_as_resolved": "26%"}, "mean bond length": {"bar": "missed, with an error in a change of 2.7% among films, against a bar of 2% and 22% for predicting no change", "least_change_taken_as_resolved": "4%"}, "mean coordination number": {"bar": "missed, with an error in a change of 13% (15% among films), against a bar of 10% and 69% for predicting no change", "least_change_taken_as_resolved": "17%"}}}, "atoms_in_the_cell": {"Al": 18, "N": 22, "O": 38, "Si": 22}, "density_g_per_cm3": 2.905, "youngs_modulus_gpa": 161.348, "mean_coordination": 4.15, "mean_bond_length_angstrom": 1.756, "formation_energy_ev_per_atom": -2.299, "static_dielectric_constant": 7.945, "refractive_index": 1.766, "tauc_gap_ev": 5.51, "bulk_modulus_gpa": 117.863, "shear_modulus_gpa": 63.431, "electronic_dielectric_constant": 3.057, "hse06_gap_between_levels_at_gamma_ev": 4.297, "failures": [], "structure_from_the_learned_potential": {"cubic_cell_side_angstrom": 10.508, "positions_angstrom": {"Al": [[1.718, 7.307, 9.203], [3.363, 0.832, 2.693], [5.011, 2.732, 1.054], [6.357, 5.554, 2.559], [9.063, 7.722, 7.571], [0.623, 4.794, 0.597], [8.204, 5.618, 10.289], [1.597, 4.238, 8.539], [6.88, 9.096, 0.527], [2.242, 8.66, 3.539], [3.944, 10.338, 5.434], [2.673, 3.964, 5.813], [1.057, 9.174, 6.526], [9.535, 2.624, 0.791], [8.791, 0.141, 7.245], [3.519, 5.518, 2.6], [0.135, 4.942, 6.296], [1.11, 3.392, 3.356]], "N": [[2.596, 2.796, 8.988], [5.697, 9.053, 9.531], [5.31, 9.829, 6.629], [7.649, 3.579, 7.591], [6.59, 5.228, 9.477], [5.097, 6.566, 3.468], [1.709, 4.703, 2.184], [3.931, 9.396, 3.759], [5.031, 4.593, 1.473], [9.79, 6.561, 6.353], [9.959, 9.298, 7.366], [3.542, 7.131, 8.746], [10.229, 5.997, 3.819], [3.383, 1.926, 1.14], [0.786, 8.482, 10.241], [8.966, 2.16, 9.566], [4.033, 4.337, 4.504], [2.38, 7.019, 2.847], [3.6, 2.48, 6.354], [1.659, 9.922, 2.221], [2.136, 5.18, 7.047], [7.252, 0.414, 8.336]], "O": [[9.917, 3.49, 2.973], [10.412, 3.95, 7.845], [4.679, 6.951, 0.468], [7.904, 10.223, 5.645], [4.065, 6.762, 5.985], [6.369, 8.473, 4.57], [8.832, 4.152, 5.364], [1.578, 0.541, 10.209], [8.586, 8.609, 0.746], [4.543, 0.954, 8.554], [3.269, 9.065, 0.172], [6.323, 5.337, 5.786], [7.64, 4.875, 3.358], [9.379, 4.491, 0.38], [1.328, 5.582, 9.683], [2.352, 10.18, 6.036], [4.951, 3.634, 8.11], [6.291, 2.541, 9.967], [7.282, 0.383, 0.556], [4.235, 1.369, 4.237], [7.754, 0.152, 3.117], [0.842, 3.026, 0.29], [5.968, 8.785, 1.973], [1.654, 1.714, 3.293], [7.077, 6.256, 1.095], [9.16, 6.927, 9.433], [1.671, 7.702, 7.38], [10.471, 6.6, 1.285], [0.938, 8.279, 4.842], [8.962, 8.366, 4.18], [5.703, 1.609, 2.21], [9.495, 1.692, 6.911], [1.079, 3.864, 5.08], [10.16, 0.174, 4.087], [10.097, 1.112, 1.595], [7.96, 2.577, 1.641], [6.306, 2.839, 5.266], [7.396, 8.067, 7.081]], "Si": [[9.185, 2.802, 8.009], [3.901, 2.35, 8.009], [6.4, 3.753, 8.746], [5.659, 10.261, 8.262], [6.675, 9.036, 6.037], [8.709, 9.97, 4.207], [4.326, 8.118, 9.863], [5.653, 5.699, 0.278], [5.277, 8.383, 3.359], [0.516, 0.6, 2.758], [2.172, 2.035, 10.462], [4.939, 5.778, 5.016], [9.135, 4.64, 3.78], [7.264, 3.993, 5.967], [0.956, 6.207, 2.635], [4.682, 2.722, 5.053], [9.851, 7.811, 0.222], [1.782, 9.646, 0.478], [2.999, 6.682, 7.212], [10.048, 7.344, 4.882], [7.247, 1.233, 2.044], [7.52, 1.335, 9.698]]}}, "structure_relaxed_by_dft": {"cubic_cell_side_angstrom": 10.49, "positions_angstrom": {"Al": [[1.721, 7.302, 9.187], [3.385, 0.817, 2.681], [4.998, 2.729, 1.052], [6.348, 5.54, 2.56], [9.044, 7.703, 7.561], [0.617, 4.797, 0.593], [8.184, 5.619, 10.271], [1.583, 4.234, 8.53], [6.867, 9.086, 0.529], [2.235, 8.66, 3.548], [3.936, 10.34, 5.424], [2.674, 3.94, 5.808], [1.047, 9.149, 6.512], [9.522, 2.63, 0.803], [8.773, 0.14, 7.235], [3.51, 5.539, 2.556], [0.123, 4.919, 6.274], [1.127, 3.389, 3.34]], "N": [[2.589, 2.793, 8.974], [5.695, 9.031, 9.519], [5.291, 9.815, 6.618], [7.644, 3.588, 7.583], [6.567, 5.239, 9.452], [5.075, 6.551, 3.457], [1.716, 4.707, 2.167], [3.928, 9.399, 3.742], [5.016, 4.587, 1.469], [9.764, 6.54, 6.346], [9.937, 9.278, 7.342], [3.548, 7.109, 8.736], [10.205, 5.982, 3.804], [3.379, 1.908, 1.132], [0.779, 8.477, 10.211], [8.961, 2.152, 9.555], [4.042, 4.314, 4.512], [2.379, 7.027, 2.844], [3.601, 2.449, 6.345], [1.643, 9.9, 2.213], [2.144, 5.166, 7.036], [7.237, 0.416, 8.319]], "O": [[9.917, 3.479, 2.944], [10.399, 3.937, 7.829], [4.656, 6.938, 0.485], [7.879, 10.203, 5.642], [4.061, 6.752, 5.968], [6.356, 8.44, 4.566], [8.839, 4.128, 5.351], [1.562, 0.544, 10.183], [8.565, 8.593, 0.748], [4.532, 0.948, 8.56], [3.259, 9.054, 0.169], [6.322, 5.324, 5.772], [7.619, 4.839, 3.359], [9.354, 4.489, 0.381], [1.327, 5.583, 9.665], [2.34, 10.154, 6.008], [4.94, 3.624, 8.098], [6.287, 2.55, 9.957], [7.269, 0.386, 0.556], [4.237, 1.365, 4.226], [7.729, 0.147, 3.118], [0.836, 3.028, 0.29], [5.958, 8.774, 1.97], [1.664, 1.712, 3.287], [7.067, 6.25, 1.101], [9.144, 6.915, 9.409], [1.684, 7.695, 7.366], [10.452, 6.594, 1.281], [0.93, 8.26, 4.833], [8.948, 8.354, 4.16], [5.685, 1.604, 2.211], [9.474, 1.689, 6.89], [1.086, 3.865, 5.062], [10.139, 0.188, 4.09], [10.08, 1.115, 1.596], [7.945, 2.577, 1.648], [6.315, 2.813, 5.266], [7.376, 8.048, 7.078]], "Si": [[9.171, 2.794, 7.999], [3.89, 2.339, 8.0], [6.389, 3.76, 8.729], [5.646, 10.241, 8.253], [6.652, 9.013, 6.03], [8.692, 9.956, 4.208], [4.321, 8.104, 9.851], [5.64, 5.694, 0.28], [5.263, 8.371, 3.352], [0.52, 0.604, 2.758], [2.163, 2.033, 10.443], [4.933, 5.762, 5.004], [9.125, 4.618, 3.76], [7.267, 3.982, 5.956], [0.959, 6.209, 2.633], [4.687, 2.711, 5.05], [9.835, 7.802, 0.217], [1.769, 9.633, 0.476], [3.005, 6.662, 7.205], [10.018, 7.323, 4.877], [7.231, 1.229, 2.045], [7.511, 1.336, 9.682]]}}, "run_times": ["melt and quench on the learned potential PET-MAD-S 1.6 (with VASP's single points, to correct its pressure), 6 runs (97 to 100 atoms): 5,680 to 7,427 s each on 4 vCPUs (AMD EPYC).", "r²SCAN+rVV10 relaxation in VASP, 6 runs (97 to 100 atoms): 179 to 293 s each on 16 vCPUs (AMD EPYC, Intel Xeon).", "r²SCAN response to a field in VASP, 4 runs (97 to 100 atoms): 392 to 1,063 s each on 16 vCPUs (AMD EPYC, Intel Xeon).", "r²SCAN+rVV10 force constants in VASP, 4 runs (97 to 100 atoms): 350 to 549 s each on 16 vCPUs (AMD EPYC, Intel Xeon).", "r²SCAN+rVV10 elastic constants in VASP, 6 runs (97 to 100 atoms): 490 to 893 s each on 16 vCPUs (AMD EPYC, Intel Xeon).", "HSE06 levels in VASP, 4 runs (97 to 100 atoms): 78 to 335 s each on 16 vCPUs (AMD EPYC, Intel Xeon).", "r²SCAN optical spectrum in VASP, 4 runs (97 to 100 atoms): 402 to 562 s each on 16 vCPUs (AMD EPYC)."]}